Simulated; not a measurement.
{"formula": "Sc2VPt9", "space_group": "P4/mmm", "property": "magnetic moments under pressure", "method": {"name": "r²SCAN, from cells of slightly less and more volume with the shape and atoms relaxed, at 0 K", "program": "dft", "known_error": "In our tests of r²SCAN on three strongly magnetic metals, the net moment's fall with pressure was within 12% of the measured one in two of them, but three times too small in YFe₂, and in 29 crystals whose d ln m/d ln V was 1 or more, another meta-GGA found no magnetic order in half, and typically differed by a factor of two in the rest."}, "notes": ["The values leave out spin–orbit coupling.", "The remaining notes are on the crystal's structure and ground state.", "r²SCAN can give a metal moments that are too large, or that the real one lacks, and can choose the wrong order."], "caution": "The crystal's structure or ground state is in some doubt; see the notes after the results.", "structure": {"cell": {"a": 3.943, "c": 11.896}, "sites": [["Sc", "2g", 0, 0, 0.3333], ["V", "1a", 0, 0, 0], ["Pt", "1c", 0.5, 0.5, 0], ["Pt", "2e", 0, 0.5, 0.5], ["Pt", "2h", 0.5, 0.5, 0.3302], ["Pt", "4i", 0, 0.5, 0.1599]], "relaxed_in": "r²SCAN", "starting_structure": "a calculated one from the Alexandria database"}, "values": {"log_moment_slope_with_log_volume": 2.17, "hydrostatic_bulk_modulus_GPa": 230}, "ground_state": {"method": "r²SCAN", "program": "dft", "energy_above_hull_meV_per_atom": 0, "magnetic_order": "ferromagnetic", "kind_of_order_is_decided_in_this_method": false}, "notes_on_the_results": {"notes": ["With 2% less and more volume (steps of 0.02 in ln V), and the shape and atoms relaxed, in the same magnetic order, the pressure changes by +4.85 and −4.37 GPa, which is a bulk modulus of 230 GPa. Each 1% of volume changes a by 0.33% and c by 0.34%.", "The integral of the spin density's size, which is 0.17 μB per atom, changes by −4.16% when squeezed and by +4.51% when stretched, so d ln m/d ln V is 2.17. The net moment changes by −0.004 and +0.004 μB per formula unit.", "The remaining notes are on the crystal's structure and ground state.", "The magnetic order is undecided, since the lowest states are too close to rank with confidence."]}, "run_times": {"this_property": ["r²SCAN relaxation in a fixed cell, 7 runs (12 atoms, 486 k-points, spin-polarised): from 25 s (2 steps) to 49 s (3 steps) on 16 vCPUs (Intel Xeon), summing to 4.1 min."]}}